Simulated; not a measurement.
{"formula": "ZrIrSn", "space_group": "P-62c", "property": "vacancy", "of": {"defect": "Ir vacancy", "site": ["Ir", "2b", 0, 0, 0.25], "charge": 0}, "method": {"name": "r²SCAN supercell, relaxed in a fixed cell", "program": "dft", "known_error": "In 25 pure metals the vacancy's energy was 0.3 eV from the measured one on average and up to 1.1 eV off; no alloy or metallic compound was checked, and of magnetic compounds only two oxides, whose O vacancies were 0.3 and 0.9 eV too high."}, "notes": ["It is in a supercell of 54 atoms that repeats every 10.4 Å.", "In the compound the chemical potential of Ir is at most its element's, and wherever it is lower, the vacancy costs less by as much.", "An element's sites are numbered in the order in which the structure lists them.", "The values leave out spin–orbit coupling."], "structure": {"cell": {"a": 7.343, "c": 7.405}, "sites": [["Zr", "6h", 0.0185, 0.4045, 0.25], ["Ir", "2b", 0, 0, 0.25], ["Ir", "4f", "1/3", "2/3", 0.5385], ["Sn", "6g", 0.7299, 0, 0]], "relaxed_in": "r²SCAN", "starting_structure": "a calculated one from the Materials Project"}, "values": {"formation_energy_with_its_atom_put_in_its_element_eV": 2.09, "the_same_with_no_atom_moved_eV": 2.64, "element_as": "fcc Ir (space group Fm-3m)", "change_of_net_moment_muB": 0.0}, "ground_state": {"method": "r²SCAN", "program": "dft", "energy_above_hull_meV_per_atom": 0, "magnetic_order": "none"}, "notes_on_the_results": {"notes": ["Of the sites that DFT relaxed, the cheapest is Ir1.", "Relaxing moves the nearest atoms: 6 Sn by 0.10 Å inwards on average; 3 Zr by 0.20 Å outwards.", "A learned potential (PET-OMat) gave DFT its first guesses, and found no other low minimum by pushing the atoms around this vacancy. Also relaxed: Ir2, 0.22 eV higher (its largest move is Ir's 0.15 Å). That comparison is only on the relaxation's coarser k-points.", "The remaining notes are on the crystal's structure and ground state.", "Spin–orbit coupling takes the ground state's density of states at the Fermi level from 0.42 to 0.33 per eV per atom."]}, "run_times": {"this_property": ["The learned potential PET-OMat, relaxations of a supercell with a vacancy (53 atoms, 2 defect positions): 29 s on 16 vCPUs (AMD EPYC).", "r²SCAN relaxation in a fixed cell, 3 runs (3×3×3 k-mesh): from 33 s (53 atoms, 6 steps) to 4.4 min (54 atoms, 5 steps) on 16 vCPUs, summing to 6.5 min.", "r²SCAN single point, 8 runs: from 19 s (53 atoms, 3×3×3 k-mesh) to 3.0 min (53 atoms, 175 k-points) on 16 vCPUs, summing to 11 min.", "r²SCAN single point (18 atoms, 81 k-points): 51 s on 4 vCPUs (Intel Xeon).", "Together these used 4.9 vCPU-hours.", "Its runs, timed or not, include those on the perfect crystal, but not any shared ones behind its element's energy."]}}